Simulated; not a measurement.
{"series": "Ions by the loss of I from AlIₙ, in the gas", "what_changes": "the number of I ligands, n", "about": "These values are gathered from the members' own records, and the series may have further members that aren't given here. A pair of members is compared in the methods that have both. The methods disagree on it if two put it in opposite orders, each by more than any stated margin, and it's otherwise too close to tell if one is within that margin. Signs are counted likewise. A percentage is null where the mean size is within the margin. Agreement between methods doesn't show that they're right.", "quantities": [{"quantity": "the threshold at 0 K of dissociative attachment, with the electron on what is lost, in eV", "methods_and_checks": ["A threshold is the least energy that an electron has to bring for the parts at rest, with no barrier or resonance calculated, and a negative one means that the step gives out energy. Single points in PySCF, in a triple-zeta basis with diffuse functions (quadruple zeta for CCSD(T)), on ωB97X-D3(BJ) structures, with a shared spin–orbit shift and, unless the value is vertical, zero-point energy. A member may never have been made. Each ion has the lowest form that any start reached. Other isomers weren't searched for, and may lie lower. Thresholds of attachment aren't checked against measurements."], "members": [{"member": "e⁻ + AlI → Al + I⁻", "ωB97M-V": 0.77, "PBE0-D3(BJ)": 0.7, "r²SCAN-D4": 0.65, "B2GP-PLYP-D3(BJ)": 0.79, "CCSD(T)": 0.68}, {"member": "e⁻ + AlI2 → AlI + I⁻", "ωB97M-V": -1.48, "PBE0-D3(BJ)": -1.12, "r²SCAN-D4": -1.01, "B2GP-PLYP-D3(BJ)": -1.21, "CCSD(T)": -1.36}, {"member": "e⁻ + AlI3 → AlI2 + I⁻", "ωB97M-V": 0.38, "PBE0-D3(BJ)": 0.31, "r²SCAN-D4": 0.24, "B2GP-PLYP-D3(BJ)": 0.4, "CCSD(T)": 0.37}], "agreement": {"margin": 0.05, "all methods": {"on_each_member's_sign": {"agree": 3, "disagree": 0}, "on_each_pair's_order": {"agree": 3, "disagree": 0}}, "PBE0-D3(BJ) against ωB97M-V": {"on_each_member's_sign": {"agree": 3, "disagree": 0}, "on_each_pair's_order": {"agree": 3, "disagree": 0}, "mean_difference": 0.0733, "mean_absolute_difference_as_percent_of_the_mean_size": 19.0, "mean_absolute_difference_in_changes_between_members_as_percent_of_their_mean_size": 19.1}, "r²SCAN-D4 against ωB97M-V": {"on_each_member's_sign": {"agree": 3, "disagree": 0}, "on_each_pair's_order": {"agree": 3, "disagree": 0}, "mean_difference": 0.07, "mean_absolute_difference_as_percent_of_the_mean_size": 27.8, "mean_absolute_difference_in_changes_between_members_as_percent_of_their_mean_size": 27.1}, "B2GP-PLYP-D3(BJ) against ωB97M-V": {"on_each_member's_sign": {"agree": 3, "disagree": 0}, "on_each_pair's_order": {"agree": 3, "disagree": 0}, "mean_difference": 0.103, "mean_absolute_difference_as_percent_of_the_mean_size": 11.8, "mean_absolute_difference_in_changes_between_members_as_percent_of_their_mean_size": 11.1}, "CCSD(T) against ωB97M-V": {"on_each_member's_sign": {"agree": 3, "disagree": 0}, "on_each_pair's_order": {"agree": 3, "disagree": 0}, "mean_difference": 0.00667, "mean_absolute_difference_as_percent_of_the_mean_size": 8.4, "mean_absolute_difference_in_changes_between_members_as_percent_of_their_mean_size": 9.3}}}, {"quantity": "the threshold at 0 K of dissociative ionisation, in eV", "methods_and_checks": ["A threshold is the least energy that an electron has to bring for the parts at rest, with no barrier or resonance calculated, and a negative one means that the step gives out energy. Single points in PySCF, in a triple-zeta basis with diffuse functions (quadruple zeta for CCSD(T)), on ωB97X-D3(BJ) structures, with a shared spin–orbit shift and, unless the value is vertical, zero-point energy. A member may never have been made. Each ion has the lowest form that any start reached. Other isomers weren't searched for, and may lie lower. The check that follows covers only the members that are marked as within it. On 16 measured thresholds of dissociative ionisation (of halomethanes, three hydrides and three carbonyls), ωB97M-V is off by a mean of 0.25 eV (2.1%), which passes the limit of 3% that was set beforehand, as do its trends."], "members": [{"member": "e⁻ + AlI → Al⁺ + I + 2 e⁻", "ωB97M-V": 9.35, "PBE0-D3(BJ)": 9.75, "r²SCAN-D4": 9.82, "B2GP-PLYP-D3(BJ)": 9.58, "CCSD(T)": 9.59}, {"member": "e⁻ + AlI2 → AlI⁺ + I + 2 e⁻", "ωB97M-V": 10.21, "PBE0-D3(BJ)": 10.47, "r²SCAN-D4": 10.49, "B2GP-PLYP-D3(BJ)": 10.32, "CCSD(T)": 10.31}, {"member": "e⁻ + AlI3 → AlI2⁺ + I + 2 e⁻", "ωB97M-V": 10.45, "PBE0-D3(BJ)": 10.56, "r²SCAN-D4": 10.54, "B2GP-PLYP-D3(BJ)": 10.44, "CCSD(T)": 10.46}], "agreement": {"margin": 0.05, "all methods": {"on_each_member's_sign": {"agree": 3, "disagree": 0}, "on_each_pair's_order": {"agree": 2, "disagree": 0, "too_close_to_tell": 1}}, "PBE0-D3(BJ) against ωB97M-V": {"on_each_member's_sign": {"agree": 3, "disagree": 0}, "on_each_pair's_order": {"agree": 3, "disagree": 0}, "mean_difference": 0.257, "mean_absolute_difference_as_percent_of_the_mean_size": 2.6, "mean_absolute_difference_in_changes_between_members_as_percent_of_their_mean_size": 26.4}, "r²SCAN-D4 against ωB97M-V": {"on_each_member's_sign": {"agree": 3, "disagree": 0}, "on_each_pair's_order": {"agree": 2, "disagree": 0, "too_close_to_tell": 1}, "mean_difference": 0.28, "mean_absolute_difference_as_percent_of_the_mean_size": 2.8, "mean_absolute_difference_in_changes_between_members_as_percent_of_their_mean_size": 34.5}, "B2GP-PLYP-D3(BJ) against ωB97M-V": {"on_each_member's_sign": {"agree": 3, "disagree": 0}, "on_each_pair's_order": {"agree": 3, "disagree": 0}, "mean_difference": 0.11, "mean_absolute_difference_as_percent_of_the_mean_size": 1.2, "mean_absolute_difference_in_changes_between_members_as_percent_of_their_mean_size": 21.8}, "CCSD(T) against ωB97M-V": {"on_each_member's_sign": {"agree": 3, "disagree": 0}, "on_each_pair's_order": {"agree": 3, "disagree": 0}, "mean_difference": 0.117, "mean_absolute_difference_as_percent_of_the_mean_size": 1.2, "mean_absolute_difference_in_changes_between_members_as_percent_of_their_mean_size": 20.9}}}, {"quantity": "the threshold at 0 K of dissociative attachment, with the electron on what remains, in eV", "methods_and_checks": ["A threshold is the least energy that an electron has to bring for the parts at rest, with no barrier or resonance calculated, and a negative one means that the step gives out energy. Single points in PySCF, in a triple-zeta basis with diffuse functions (quadruple zeta for CCSD(T)), on ωB97X-D3(BJ) structures, with a shared spin–orbit shift and, unless the value is vertical, zero-point energy. A member may never have been made. Each ion has the lowest form that any start reached. Other isomers weren't searched for, and may lie lower. Thresholds of attachment aren't checked against measurements."], "members": [{"member": "e⁻ + AlI → Al⁻ + I", "ωB97M-V": 3.37, "PBE0-D3(BJ)": 3.16, "r²SCAN-D4": 3.07, "B2GP-PLYP-D3(BJ)": 3.4, "CCSD(T)": 3.19}, {"member": "e⁻ + AlI2 → AlI⁻ + I", "ωB97M-V": 1.1, "PBE0-D3(BJ)": 1.25, "r²SCAN-D4": 1.35, "B2GP-PLYP-D3(BJ)": 1.28, "CCSD(T)": 1.1}, {"member": "e⁻ + AlI3 → AlI2⁻ + I", "ωB97M-V": 0.54, "PBE0-D3(BJ)": 0.74, "r²SCAN-D4": 0.84, "B2GP-PLYP-D3(BJ)": 0.77, "CCSD(T)": 0.65}], "agreement": {"margin": 0.05, "all methods": {"on_each_member's_sign": {"agree": 3, "disagree": 0}, "on_each_pair's_order": {"agree": 3, "disagree": 0}}, "PBE0-D3(BJ) against ωB97M-V": {"on_each_member's_sign": {"agree": 3, "disagree": 0}, "on_each_pair's_order": {"agree": 3, "disagree": 0}, "mean_difference": 0.0467, "mean_absolute_difference_as_percent_of_the_mean_size": 11.2, "mean_absolute_difference_in_changes_between_members_as_percent_of_their_mean_size": 14.5}, "r²SCAN-D4 against ωB97M-V": {"on_each_member's_sign": {"agree": 3, "disagree": 0}, "on_each_pair's_order": {"agree": 3, "disagree": 0}, "mean_difference": 0.0833, "mean_absolute_difference_as_percent_of_the_mean_size": 17.0, "mean_absolute_difference_in_changes_between_members_as_percent_of_their_mean_size": 21.2}, "B2GP-PLYP-D3(BJ) against ωB97M-V": {"on_each_member's_sign": {"agree": 3, "disagree": 0}, "on_each_pair's_order": {"agree": 3, "disagree": 0}, "mean_difference": 0.147, "mean_absolute_difference_as_percent_of_the_mean_size": 8.8, "mean_absolute_difference_in_changes_between_members_as_percent_of_their_mean_size": 7.1}, "CCSD(T) against ωB97M-V": {"on_each_member's_sign": {"agree": 3, "disagree": 0}, "on_each_pair's_order": {"agree": 3, "disagree": 0}, "mean_difference": -0.0233, "mean_absolute_difference_as_percent_of_the_mean_size": 5.8, "mean_absolute_difference_in_changes_between_members_as_percent_of_their_mean_size": 10.2}}}]}